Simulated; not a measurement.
{"material": "amorphous Zr₇₂Si₂₈ oxide", "family": "amorphous high-κ oxides", "design": {"base": "Zr", "second": "Si", "second_percent": 28, "third": null, "third_percent": 0, "fourth": null, "fourth_percent": 0, "nitrogen": 0}, "nominal_atomic_percent": {"O": 66.67, "Si": 9.33, "Zr": 24.0}, "method": "The learned potential PET-MAD-S 1.6 cooled 6 melts of about 100 atoms (starting temperature 3600 to 4200 K) at 80 to 93 K/ps, with its pressure corrected to DFT's, to 45% of their starting temperature, and then to 300 K in a few ps. r²SCAN+rVV10 then relaxed each glass's atoms and volume at 0 K. Springs kept the hot anions from pairing. So fast a quench leaves more disorder than a real glass has, and the composition may really crystallise or unmix. VASP then calculated the cells in r²SCAN+rVV10 at one k-point, without spin. A cell counts as relaxed if no force is over 0.15 eV/Å. A learned potential proposes how the ions follow a strain or a field, and directions in which it slides are pinned. That can leave one cell's modulus a fifth too high. The moduli are Voigt's averages, an upper bound. Neighbours are counted within 1.32 times the cation's usual distance to its three nearest anions, and their means are over the cations. The mean bond length averages each kind of bond's median. The formation energy is from the elements' crystals and molecules, whose runs had their own cutoff and k-meshes, with no correction. The electrons' responses are plain r²SCAN's. The spectrum is of independent electrons on a finer mesh, with the empty bands raised by HSE06's shift. Tauc's line is fitted where α is 30,000 to 200,000 per cm, and no gap is given where it ends well below the cells' lowest transitions. The index is at 633 nm, from ε∞ in a finite field, with that spectrum's dispersion.", "check_against_measurements": {"summary": "Against measurements on dense films and bulk glasses of oxides and oxynitrides, this method's mean error, and its root-mean-square error in a change, were: density 1% low and 5% (45 cases); Young's modulus 18% low and 21% (29 cases); index 1% high and 3% (34 cases); dielectric constant κ 3% low and 37% (76 cases); Tauc gap 13% low and 23% (31 cases, and 1 with no value). Over amorphous materials of all sorts, they were 1% high and 2% for 50 bond lengths, and 1% high and 13% for 53 coordination numbers. No formation energy or thermal conductivity was compared.", "properties": {"density": {"bar": "met", "least_change_taken_as_resolved": "12%"}, "Young's modulus": {"bar": "missed, with an error in a change of 21% (23% among films), against a bar of 11% and 64% for predicting no change", "least_change_taken_as_resolved": "26%"}, "refractive index": {"bar": "missed, with an error in a change of 4.1% among films, against a bar of 3.5% and 19% for predicting no change", "least_change_taken_as_resolved": "7%"}, "dielectric constant κ": {"bar": "missed, with an error in a change of 37% (45% among films), against a bar of 15% and 90% for predicting no change", "least_change_taken_as_resolved": "57%"}, "Tauc gap": {"bar": "missed, with an error in a change of 23%, against a bar of 9% and 39% for predicting no change", "least_change_taken_as_resolved": "26%"}, "mean bond length": {"bar": "missed, with an error in a change of 2.7% among films, against a bar of 2% and 22% for predicting no change", "least_change_taken_as_resolved": "4%"}, "mean coordination number": {"bar": "missed, with an error in a change of 13% (15% among films), against a bar of 10% and 69% for predicting no change", "least_change_taken_as_resolved": "17%"}}}, "known_limit": "In the comparison with measurements, five of nine films with much La or Zr had a calculated κ of 1.6 to 1.8 times the measured one, though two of LaLuO₃ had a third too little. So a rise in κ that comes from adding either may not be real.", "density_g_per_cm3": {"mean": 4.578, "standard_error": 0.085, "cells": 6}, "youngs_modulus_gpa": {"mean": 124.448, "standard_error": 5.988, "cells": 5}, "refractive_index": {"mean": 1.985, "standard_error": 0.023, "cells": 4}, "static_dielectric_constant": {"mean": 16.012, "standard_error": 1.006, "cells": 4}, "tauc_gap_ev": {"mean": 5.25, "standard_error": 0.044, "cells": 4}, "mean_coordination": {"mean": 5.78, "standard_error": 0.056, "cells": 6}, "mean_bond_length_angstrom": {"mean": 2.041, "standard_error": 0.004, "cells": 6}, "formation_energy_ev_per_atom": {"mean": -3.437, "standard_error": 0.009, "cells": 6}, "reuss_lower_bound_on_youngs_modulus_gpa": 115.523, "neighbours": {"O": {"Si": {"number": 0.565, "median_distance_angstrom": 1.633}, "Zr": {"number": 2.325, "median_distance_angstrom": 2.14}}, "Si": {"O": {"number": 4.036, "median_distance_angstrom": 1.633}}, "Zr": {"O": {"number": 6.458, "median_distance_angstrom": 2.14}}}, "spectrum": {"note": "Near and below the gap it includes the defect states that so fast a quench leaves.", "photon_energy_ev": [4.2, 4.7, 5.2, 5.7, 6.2, 6.7, 7.2, 7.7, 8.2], "epsilon_2": [0.0, 0.001, 0.032, 0.3, 1.173, 2.661, 3.879, 4.387, 4.398]}, "notes_on_the_results": {"remarks": ["Cell 2 gave no elastic constants. They came out unstable, which this method's noise can cause.", "HSE06's highest filled and lowest empty levels at Γ, which may be a defect's, lie 4.98, 4.79, 4.87, 4.68 eV apart in the cells. It puts the six levels on each side of the gap 1.15 eV further apart, on average, than r²SCAN does.", "Tauc's line is fitted to the cells' mean r²SCAN spectrum of independent electrons, raised by that much, where α is 30,000 to 200,000 cm⁻¹. α first reaches 10,000 cm⁻¹ at 5.40 eV and 100,000 cm⁻¹ at 6.05 eV.", "The cells' own indices are 2.012, 1.922, 1.978, 2.026, and those cells' mean density is 4.511 g/cm³."]}, "run_times": ["melt and quench on the learned potential PET-MAD-S 1.6, 6 runs (99 to 102 atoms): 7,022 to 9,393 s each on 4 vCPUs (AMD EPYC).", "r²SCAN+rVV10 relaxation in VASP, 6 runs (99 to 102 atoms): 268 to 1,523 s each on 16 vCPUs (AMD EPYC, Intel Xeon).", "r²SCAN response to a field in VASP, 4 runs (99 to 102 atoms): 900 to 1,843 s each on 16 vCPUs (AMD EPYC, Intel Xeon).", "r²SCAN+rVV10 force constants in VASP, 4 runs (99 to 102 atoms): 480 to 949 s each on 16 vCPUs (AMD EPYC, Intel Xeon).", "r²SCAN+rVV10 elastic constants in VASP, 5 runs (99 to 102 atoms): 573 to 1,002 s each on 16 vCPUs (AMD EPYC, Intel Xeon).", "HSE06 levels in VASP, 4 runs (99 to 102 atoms): 147 to 242 s each on 16 vCPUs (Intel Xeon).", "r²SCAN optical spectrum in VASP, 4 runs (99 to 102 atoms): 529 to 1,026 s each on 16 vCPUs (AMD EPYC, Intel Xeon).", "r²SCAN+rVV10 elastic constants in VASP, with no result: 1,615 s on 16 vCPUs (AMD EPYC).", "r²SCAN response to a field in VASP (again, by damped steps, as the Born charges had missed their sum rule) (99 atoms): 1,563 s on 16 vCPUs (Intel Xeon)."]}